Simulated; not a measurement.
{"formula": "SrNiF4", "space_group": "Cmcm", "property": "Bader charges", "method": {"name": "r²SCAN+U (U = 2.4 eV on Ni), with Bader's analysis of the density", "program": "our DFT code", "known_error": "In our tests on over 100 crystals, our DFT code's and VASP's mean charges of an element differed by 0.01 e in the median, and by about 0.3 e at most, in perchlorates, where our DFT code's match a calculation with all the electrons."}, "notes": ["A Bader charge is not an oxidation state: in a salt it's usually smaller, and in an alloy it also counts how the atoms share the space.", "Our own script averages the atoms' charges, and gives any maximum of the density on a bond between two like atoms of a non-metal or metalloid to those atoms.", "The remaining notes are on the crystal's structure and ground state.", "In our tests on five chlorides and bromides, the gap in r²SCAN with a U was up to 1.5 eV too narrow. We have tested no fluoride, whose gap may be several eV too narrow.", "r²SCAN+U can choose the wrong magnetic order, or give one to a crystal that really has none."], "values": {"mean_charges_e": {"Sr": 1.76, "Ni": 1.48, "F": -0.81}, "mean_basin_volumes_Å3": {"Sr": 17.8, "Ni": 8.5, "F": 14.0}}, "structure": {"cell": {"a": 4.079, "b": 14.612, "c": 5.508}, "sites": [["Sr", "4c", 0, 0.3381, 0.25], ["Ni", "4c", 0, 0.094, 0.25], ["F", "4a", 0, 0, 0], ["F", "4c", 0, 0.6021, 0.25], ["F", "8f", 0, 0.19, 0.5039]], "relaxed_in": "r²SCAN+U (U = 2.4 eV on Ni)", "starting_structure": "a calculated one from the Alexandria database"}, "ground_state": {"method": "r²SCAN+U", "program": "our DFT code", "energy_above_hull_meV_per_atom": 54, "magnetic_order": "antiferromagnetic"}, "notes_on_the_results": {"notes": ["The remaining notes are on the crystal's structure and ground state.", "Another structure of this formula, one from the Materials Project in space group Cmc2_1, lies 40 meV per atom below the crystal."]}, "run_times": {"this_property": ["Our DFT code, r²SCAN+U single point with Bader charges (24 atoms, 120 k-points, spin-polarised): 25 s on 16 vCPUs (AMD EPYC)."]}}